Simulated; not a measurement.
{"formula": "VFe", "space_group": "Pm-3m", "property": "magnetocrystalline anisotropy and orbital moments", "method": {"name": "r²SCAN with spin–orbit coupling, by second variation with a local stand-in for r²SCAN's exchange–correlation kernel in the spins' response", "program": "dft", "known_error": "On 20 ferromagnetic metals in our tests, given their measured structures and orders, it had the measured easy direction for 15 and the anisotropy constant within a factor of two for 10, but another order can reverse its sign."}, "notes": ["In the calculated order, spins are opposed in all of the Fe–V pairs at 2.54 Å and in none of the Fe–Fe pairs at 2.94 Å. The real crystal's pattern can be another.", "Orbital moments are means over a site's atoms, within atomic spheres, in second variation, and positive where parallel to the atom's spin.", "The finest k-mesh has 8,424 points, with 41 empty bands and a smearing of 0.1 eV.", "The anisotropy is for 0 K, and includes the dipolar energy. We haven't tested the orbital moments against measurements.", "The remaining notes are on the crystal's structure and ground state.", "r²SCAN puts the magnetic metals Cr, Fe and Co too low in energy beside many of their compounds, so one that has been made can seem unstable, most of all where that element is among its competing phases.", "r²SCAN can give a metal moments that are too large, or that the real one lacks, and can choose the wrong order."], "caution": "Some of these results are doubtful; see the notes after them.", "structure": {"cell": {"a": 2.936}, "sites": [["V", "1a", 0, 0, 0], ["Fe", "1b", 0.5, 0.5, 0.5]], "relaxed_in": "r²SCAN", "starting_structure": "a guess, made by putting other elements into a known structure and scaling its cell"}, "values": {"anisotropy_constant_MJ_per_m3": 0.018, "anisotropy_energy_meV_per_magnetic_atom": 0.0014, "easy_axis": "b", "hard_axis": "[101]", "direction_is_clear_of_the_k_point_error": false, "spin_magnetisation_T": 0.36, "orbital_moments_μB": {"spins along b": {"V": -0.024, "Fe": 0.038}, "spins along [1 0 −1]": {"V": -0.024, "Fe": 0.038}}}, "measured": ["Measured: saturation moment per atom 0.49 μB (CuZn type, 0 K, ordered state).", "Measured: saturation moment per atom 0.41 μB (saturation magnetisation)."], "ground_state": {"method": "r²SCAN", "program": "dft", "energy_above_hull_meV_per_atom": 55, "magnetic_order": "ferrimagnetic"}, "notes_on_the_results": {"notes": ["Spin–orbit coupling is added to the collinear state by second variation. In r²SCAN the spin moments within atomic spheres are V −1.32, Fe 2.46 μB. The magnetic atoms are taken to be those of V and Fe.", "The easiest direction comes out as b. Spins along [1 0 −1] cost 0.0014 meV per magnetic atom more, and along [101], the hardest, 0.0015. The barrier between the first two is K = 0.0182 MJ/m³, to within about 0.0233 from the k-points and their smearing. K is too near its error, so which direction is easier isn't settled.", "In meV per magnetic atom, the energy along [1 0 −1] less that along b is made of +0.0014 from spin–orbit coupling in second variation and +0.0000 from the dipolar fields of every atom's moment (without a sample's shape). Half the change in each element's spin–orbit energy is V −0.0001, Fe +0.0014. That splits what two elements cause together equally between them, and would add up to the first part if second order were exact.", "The anisotropy field 2|K|/M would be 0.127 T and the hardness 0.42, but no field, magnetic hardness or energy product is given as a value, since K's sign isn't settled.", "The remaining notes are on the crystal's structure and ground state.", "The crystal's relaxation began in space group Pmma with 4 atoms in the primitive cell, and ended within 0.03 Å of the higher symmetry of space group Pm-3m.", "Learned potentials relaxed some other structures of this formula and put them higher, and DFT didn't calculate them, so one may still be lower."]}, "run_times": {"this_property": ["r²SCAN single point with force-theorem magnetic anisotropy (4 atoms, 1,053 k-points, spin-polarised): 84 s on 4 vCPUs (Intel Xeon).", "r²SCAN single point with force-theorem magnetic anisotropy (4 atoms, 1,053 k-points, 8,424-point k-mesh for the non-self-consistent bands, spin-polarised): 56 s on 16 vCPUs (Intel Xeon).", "pymatgen, Ewald sums of magnetic dipoles: 1 s on 4 vCPUs (AMD EPYC).", "Together these used 21 vCPU-minutes."]}}